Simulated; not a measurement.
{"formula": "LaInGeS4", "space_group": "P2_1", "property": "point defect", "of": {"defect": "Sb on Ge's site"}, "method": {"name": "r²SCAN+rVV10 supercell at one k-point, searched from several starting structures in PBEsol, corrected for its size, and set against HSE06's band edges", "program": "VASP 6.6.1, with our DFT code for the band edges and the permittivity, and pydefect 0.10.1 for the correction", "known_error": "Twenty donors' levels were 0.15 eV from measured ones on average, but the seven deeper than 0.1 eV were 0.4 off and the worst 1.4, and localised holes were up to 0.8 eV too deep; formation energies were 0.5 eV off for Schottky and Frenkel pairs, nearly all in halides, and a like calculation of neutral oxygen vacancies was 0.8 eV off."}, "notes": ["Charges from +1 to −1 were calculated, in a supercell of 56 atoms whose images lie 11.3 Å apart. There, at one mean-value k-point, away from Γ, VASP relaxed eleven defect structures with PBEsol, and then, with r²SCAN+rVV10, the best at each charge that the defect held. A relaxation stops, often at its first step in the second functional, once it is predicted to gain under 4 meV more in the first or 8 meV in the second, and that gain is counted. One that runs out of steps may have up to 50 meV left. The size correction (after Kumagai and Oba) uses a static permittivity of 15.1 to 19.4 by axis.", "The remaining notes are on the crystal's structure and ground state.", "The gap in r²SCAN+rVV10 is typically 20 to 30% too narrow, by our tests."], "caution": "Some of these results are doubtful; see the notes after them.", "structure": {"cell": {"a": 6.658, "b": 6.712, "c": 8.517, "beta": 107.42}, "sites": [["La", "2a", 0.2355, 0, 0.0554], ["In", "2a", 0.2801, 0.0933, 0.5676], ["Ge", "2a", 0.2111, 0.5316, 0.8064], ["S", "2a", 0.0244, 0.2744, 0.2364], ["S", "2a", 0.0147, 0.2599, 0.7778], ["S", "2a", 0.4046, 0.5675, 0.0688], ["S", "2a", 0.4103, 0.5181, 0.6423]], "relaxed_in": "r²SCAN+rVV10", "starting_structure": "a calculated one from the Open Quantum Materials Database"}, "values": {"host_band_gap_eV": 2.17, "stable_charges": [1, 0, -1], "transition_levels": [{"charges": "+1/0", "above_valence_band_eV": 0.61, "below_conduction_band_eV": 1.56}, {"charges": "0/-1", "above_valence_band_eV": 0.76, "below_conduction_band_eV": 1.41}], "formation_energy_with_fermi_level_at_valence_band_top_eV": {"+1": 0.77, "0": 1.39, "-1": 2.15}, "formation_energy_with_fermi_level_in_mid_gap_eV": 1.06, "growth_for_these_energies": {"favours_the_defect": "most", "chemical_potentials_from_elements_at_0_K_eV": {"Sb": 0.0, "Ge": 0.0}, "in_equilibrium_with": ["the phases into which the crystal would decompose, in its place", "elemental Ge", "elemental Sb"]}, "unpaired_electrons": {"+1": 0, "0": 1, "-1": 0}}, "ground_state": {"method": "r²SCAN+rVV10", "program": "our DFT code", "energy_above_hull_meV_per_atom": 126, "magnetic_order": "none"}, "notes_on_the_results": {"notes": ["Aligned by the mean electrostatic potential, HSE06's valence-band top lies 0.21 eV below r²SCAN+rVV10's, and its conduction-band bottom 0.23 eV above r²SCAN+rVV10's, whose gap is 1.73 eV with the supercell's settings. Unless it is said below, a deep level stays put while those edges move, so its depth changes by that edge's shift.", "At the level (0/−1) the hole is localised on a single In (one with 2 S neighbours), though it is at the point of spreading. Its energy is taken from the orbital that it empties, in the distorted cell with that orbital filled, since r²SCAN would spread it out, and moves with the valence-band top from r²SCAN to HSE06. In our tests holes that spread this far over their neighbours came out 0.2 to 0.3 eV too deep in a cell of the usual size.", "At a charge of +1, it has 4 S at 2.35 to 2.39 Å, where Ge had 4 S at 2.20 to 2.23 Å. At a charge of −1, it has 4 S at 2.47 to 2.75 Å, where Ge had 4 S at 2.20 to 2.23 Å, and lies 0.9 Å off the site, and 2 S atoms have moved 0.7 to 0.8 Å away from the defect's site. At a charge of 0 the defect has the localised hole. 42% of its orbital is on one In, with 19% in all on two S nearby. The In's 2 bonds to S, of 2.81 to 3.07 Å, shorten by 0.27 Å. The In moves 0.47 Å relative to those neighbours. Another bond of 2.58 Å, between one S and one Sb, lengthens by 0.26 Å.", "These energies put the crystal 126 meV per atom above its competing phases of other formulas, so it is taken as level with them, which narrows the chemical potentials' range or fixes them.", "The following capture's numbers are only for information, and aren't settled, since the carrier is loosely trapped, and in GaN such a one's emission came out 0.8 eV too low. At a charge of 0 the defect can capture an electron from the conduction-band bottom, which frees 1.41 eV. The atoms then move, by 7.3 amu^½ Å in mass-weighted distance, and give 0.59 eV to phonons, so the emission peaks at 0.82 eV. Of that relaxation, 0.14 eV is the correction for the cell's size, mostly for the ions' polarisation beyond it. The motion and its forces are only those within the cell. By the forces that set off that motion, the phonons' mean energy is 23 meV, and so the Huang–Rhys factor is 26. That makes the band 0.27 eV wide at half its height in the cold, and 0.42 eV at 300 K. The two states' parabolas cross 0.28 eV up, which is the classical barrier to capture without light. Any error in HSE06's gap passes into these energies.", "Much of the conduction-band bottom lies on La, whose 4f levels r²SCAN+rVV10 misplaces, so the defect's levels are less sure than usual.", "By this method a hole also traps itself in the perfect crystal, by perhaps 0.22 eV, so no more than the rest of its depth binds it to the defect.", "With the Fermi level less than 0.02 eV below the conduction-band bottom its energy is below zero, so it would form until it had pushed the Fermi level back. No growth is in equilibrium with so unstable a crystal. Its own atoms' chemical potentials are on average 0.13 eV higher than those that are used, and one element's may be many times that, which would shift the formation energies, but not the levels.", "The charge 0 is stable by only 0.08 eV, which is within this method's error, so it may not be stable at all. Only the nearest neighbours are listed, so longer bonds may be left out.", "The remaining notes are on the crystal's structure and ground state.", "The crystal's relaxation moved far from the starting structure."]}, "run_times": {"this_property": ["Our DFT code, r²SCAN single point (14 atoms, 24 k-points): 12 s on 4 vCPUs (AMD EPYC).", "Our DFT code, r²SCAN single point (14 atoms, 120 k-points): 12 s on 16 vCPUs (AMD EPYC).", "Our DFT code, r²SCAN single point with band energies, 2 runs (14 atoms, 24 k-points): 17 s (bands at 74 k-points) and 19 s (bands at 85 k-points) on 16 vCPUs (AMD EPYC).", "Our DFT code, r²SCAN single point with band energies (14 atoms, 60 k-points, bands at 4 k-points): 20 s on 4 vCPUs (AMD EPYC).", "Our DFT code, HSE06 single point with band energies (14 atoms, 24 k-points, bands at 4 k-points): 2.7 min on 16 vCPUs (AMD EPYC).", "Our DFT code, r²SCAN DFPT Γ-point phonons, permittivity and Born charges with their ground state (14 atoms, 48 k-points, further k-points of its own for the field's response): 83 s on 16 vCPUs (AMD EPYC).", "pydefect, finite-size charge corrections, 18 runs: 2 to 5 s each on 4 vCPUs, summing to 48 s.", "Its runs, timed or not, include those on the perfect crystal, and any on an element, but not those behind its hull of competing phases."]}}